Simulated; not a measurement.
{"material": "amorphous SiO₂/largely crystalline HfO₂ with an oxide layer of 75% Pm and 25% Eu", "family": "dipole layers between amorphous silica and largely crystalline hafnia", "design": {"dopant": "Eu", "codopant": "Pm", "share": 75}, "added_cations_1e14_per_cm2": {"Eu": 1.81, "Pm": 5.44}, "method": "Learned potentials made this structure. NEP89 quenched the two films, and PET-MAD relaxed them, and then, with every mass set to 25 u, melted the middle of the stack at 5000 K, held it at 3200 K for 4.5 ps, cooled it to 1400 K in 9 ps and then to 100 K, and relaxed it. r²SCAN in VASP at 420 eV (PAW, Γ point, dipole correction) then relaxed it for up to 12 steps, towards 0.12 eV/Å. Atoms tagged 0 stayed where the potentials put them, and those tagged 2 moved as one body. A threshold shift is the vacuum step of a blank, which is the same stack with a layer of HfO₂, less this stack's. The learned potential is poor for open 4f shells, so it melted Y in place of Eu, and only the DFT relaxation tells the two apart. There Eu is trivalent, with its 4f electrons held in the core, so their levels are left out of the gap. The learned potential is poor for open 4f shells, so it melted La in place of Pm, and only the DFT relaxation tells the two apart. There Pm is trivalent, with its 4f electrons held in the core, so their levels are left out of the gap. Our DFT code has no PAW file of Eu, Gd or Yb with 4f in the core, so VASP calculated these cells. The undoped ones are our DFT code's.", "check_against_measurements": "This method missed its check: for six elements, differences between mean shifts were 0.32 V off, where 0.25 was allowed and predicting no change gives 0.44. That supports a large change's direction, and not its size. The other quantities are unchecked. No measured shift was compared for Eu. No measured shift was compared for Pm.", "limits": "There is no silicon channel, gate metal or fixed charge, and the layer was put at the interface by hand. The potentials have no explicit long-range electrostatics. PET-MAD's energies favour large dipoles more than r²SCAN's do, so it probably exaggerates differences between layers. The slab's free faces can set its gap. The melt's height is fixed by an assumed volume for each oxide, which the added thickness mostly repeats.", "note": "This is one small glass. Its step scatters from glass to glass by 0.6 to 1.2 V, depending on the layer, so only the mean of many is a prediction. A state's shares are of its weight inside VASP's PAW spheres, and another division would give other shares.", "caution": "Some of these results are doubtful; see the notes after them.", "zero_of_the_shifts": "The blank only adds HfO₂ to HfO₂, which should shift nothing, yet its vacuum step lies 0.26 ± 0.05 V from that of the stack with no layer, for an unknown cause. So the zero of these shifts is unsure by about that much, and those from the blank were mostly more negative than the measured ones.", "threshold_shift_of_all_cells_V": {"mean": -0.5, "standard_error": 0.063, "cells": 128, "mean_from_the_stack_with_no_layer": -0.236}, "r2SCAN": {"vacuum_step_hafnia_less_silica_eV": -0.875, "slab_gap_eV": 3.707, "highest_filled_state_shares": {"Si": 0.0, "O": 0.92, "Hf": 0.08, "Pm": 0.0, "Eu": 0.0}, "lowest_empty_state_shares": {"Si": 0.0, "O": 0.22, "Hf": 0.77, "Pm": 0.02, "Eu": 0.0}, "threshold_shift_V": -0.286, "largest_force_left_eV_per_angstrom": 0.923, "dopants": {"Eu": {"effective_coordination_number": 5.4, "oxygen_bond_angstrom": 2.269, "share_of_its_oxygens_on_Si": 0.78, "share_of_its_oxygens_on_Hf": 0.11}, "Pm": {"effective_coordination_number": 5.64, "oxygen_bond_angstrom": 2.382, "share_of_its_oxygens_on_Si": 0.38, "share_of_its_oxygens_on_Hf": 0.54}}, "Si_O_Si_bridges": 42, "oxygens_on_one_Si": 12, "O_O_bonds": 0}, "structure_from_the_learned_potentials": {"cell_angstrom": [10.5, 10.5, 30.0], "elements": "Si Si O O Si O Si O Si Si O O O O O O Si O O Si O O Si O O O O O Si O O O O Si O O Si Si O O Si O Si Si O O Si Si O O O O O O Si O O O O O O O Si O O Si O Si Si O O Si O O O O O O Hf O Hf O O O Hf O O O O O O O Hf O O Hf O O O Hf O Hf Hf Hf Hf O Hf O Hf Hf O Hf O O O O O Hf O O Hf Hf O O Hf Hf O O O O O O O O O Hf Hf O O O Hf O Hf Hf Pm O Pm O O Pm O O O Pm O O Pm Eu O Pm O O O Eu", "tags": "01010000111000011101111001001111111001100001110001010110001110011110111022211112211121111122122211112122122121122121211221212111121112221121111211111111111111111111", "positions_angstrom": [[4.026, 0.804, 6.31], [6.359, 1.667, 12.682], [7.85, 9.579, 5.464], [7.951, 6.003, 9.992], [6.425, 9.243, 6.221], [7.815, 1.216, 8.678], [9.622, 6.257, 6.139], [5.628, 2.714, 8.957], [4.989, 8.103, 10.882], [1.906, 1.544, 11.454], [2.055, 5.465, 12.064], [0.784, 2.546, 5.619], [5.471, 4.987, 5.67], [0.204, 5.222, 5.438], [9.85, 6.064, 7.758], [5.769, 7.639, 9.538], [6.945, 2.125, 9.744], [1.877, 9.624, 9.304], [6.724, 6.075, 7.731], [6.515, 6.236, 9.284], [10.166, 4.543, 9.849], [3.547, 3.793, 10.428], [8.719, 4.693, 10.537], [9.876, 7.841, 5.792], [8.093, 5.905, 5.629], [3.913, 9.321, 10.817], [2.8, 4.302, 5.558], [1.184, 4.244, 7.632], [9.087, 6.513, 12.942], [6.556, 1.267, 11.096], [1.64, 6.156, 9.425], [2.101, 1.669, 9.829], [7.659, 1.658, 13.673], [4.61, 3.951, 9.277], [5.615, 5.073, 9.927], [3.598, 0.368, 7.843], [8.024, 10.09, 8.587], [2.298, 6.491, 10.875], [5.239, 6.146, 13.46], [4.524, 2.376, 6.154], [1.084, 0.961, 5.922], [5.212, 10.276, 5.837], [9.383, 9.387, 6.034], [7.887, 8.943, 11.614], [7.9, 3.334, 10.296], [3.312, 1.552, 12.294], [1.238, 4.073, 6.02], [2.177, 0.593, 8.632], [4.113, 4.438, 7.811], [7.819, 6.459, 13.964], [6.049, 7.687, 5.823], [3.931, 6.802, 11.069], [2.629, 0.649, 5.441], [8.141, 9.45, 10.073], [6.251, 6.591, 14.608], [6.734, 9.429, 7.824], [9.28, 9.691, 7.639], [1.032, 0.646, 7.51], [5.945, 3.232, 12.708], [0.793, 2.427, 12.172], [1.674, 7.929, 11.391], [10.432, 10.447, 5.34], [4.257, 4.004, 6.253], [6.273, 8.512, 11.815], [2.946, 1.218, 14.9], [2.262, 9.335, 10.83], [8.406, 9.928, 12.741], [0.467, 5.274, 8.652], [3.696, 0.55, 13.566], [9.001, 4.983, 12.16], [1.454, 10.46, 11.696], [6.55, 6.152, 6.136], [5.403, 9.827, 23.848], [7.869, 8.407, 22.505], [2.854, 9.95, 23.961], [2.914, 8.886, 18.001], [1.51, 2.748, 20.266], [1.779, 4.1, 16.582], [2.598, 1.363, 19.466], [10.376, 9.978, 24.004], [9.705, 1.404, 23.651], [5.334, 0.701, 13.538], [0.133, 8.358, 22.016], [5.138, 7.861, 18.991], [9.472, 4.741, 23.518], [5.488, 2.727, 15.64], [6.99, 2.765, 20.944], [0.892, 6.757, 17.364], [1.74, 10.067, 20.286], [0.053, 4.812, 21.867], [2.965, 6.608, 23.888], [7.893, 4.556, 22.334], [5.857, 1.507, 19.896], [0.468, 3.067, 23.797], [8.338, 6.433, 23.979], [6.625, 10.012, 22.278], [4.206, 2.767, 19.918], [3.505, 6.964, 16.09], [5.24, 5.164, 21.761], [3.483, 3.008, 15.912], [5.433, 1.351, 22.042], [3.468, 8.659, 19.934], [4.108, 8.29, 23.399], [1.798, 3.063, 22.272], [4.917, 8.313, 16.946], [2.621, 8.317, 21.985], [1.51, 10.013, 22.354], [9.137, 8.552, 19.149], [4.16, 1.104, 23.652], [8.274, 4.19, 20.174], [7.115, 10.264, 20.268], [9.53, 8.082, 23.556], [0.278, 6.493, 23.86], [7.394, 6.65, 20.527], [2.698, 4.855, 22.044], [4.257, 4.323, 17.474], [5.686, 1.794, 24.66], [4.65, 4.696, 19.867], [6.018, 8.03, 15.252], [8.556, 3.013, 24.36], [6.834, 6.382, 22.461], [10.4, 6.97, 19.022], [7.944, 0.923, 22.93], [0.055, 1.075, 21.92], [4.228, 4.991, 23.553], [7.098, 8.382, 19.432], [6.337, 5.438, 15.774], [6.397, 1.902, 18.032], [9.048, 0.838, 16.08], [3.384, 3.068, 23.722], [9.462, 5.279, 18.974], [1.374, 6.971, 20.269], [3.157, 1.697, 17.498], [5.456, 6.82, 23.835], [2.638, 1.199, 22.13], [1.591, 6.517, 22.29], [6.277, 3.856, 17.148], [5.173, 8.49, 21.593], [5.916, 4.346, 24.339], [4.269, 0.049, 19.816], [2.399, 10.404, 16.688], [4.42, 10.049, 16.271], [2.611, 5.762, 17.383], [6.745, 2.86, 23.42], [9.812, 0.385, 19.726], [3.387, 6.023, 19.23], [6.782, 0.51, 16.021], [10.019, 3.078, 14.636], [8.14, 3.658, 16.55], [2.074, 7.809, 14.243], [3.297, 9.504, 13.481], [10.478, 6.401, 13.738], [8.865, 7.625, 11.826], [9.908, 0.673, 13.973], [1.195, 9.554, 15.351], [6.509, 4.593, 19.069], [7.789, 3.893, 14.278], [4.24, 4.562, 12.387], [0.97, 0.743, 18.076], [10.153, 2.868, 17.113], [6.794, 9.079, 17.57], [3.012, 3.958, 14.17], [9.139, 2.586, 19.342], [0.938, 4.196, 13.472]]}, "structure_after_r2SCAN": {"cell_angstrom": [10.5, 10.5, 30.0], "elements": "Si Si O O Si O Si O Si Si O O O O O O Si O O Si O O Si O O O O O Si O O O O Si O O Si Si O O Si O Si Si O O Si Si O O O O O O Si O O O O O O O Si O O Si O Si Si O O Si O O O O O O Hf O Hf O O O Hf O O O O O O O Hf O O Hf O O O Hf O Hf Hf Hf Hf O Hf O Hf Hf O Hf O O O O O Hf O O Hf Hf O O Hf Hf O O O O O O O O O Hf Hf O O O Hf O Hf Hf Pm O Pm O O Pm O O O Pm O O Pm Eu O Pm O O O Eu", "tags": "01010000111000011101111001001111111001100001110001010110001110011110111022211112211121111122122211112122122121122121211221212111121112221121111211111111111111111111", "positions_angstrom": [[4.026, 0.804, 6.31], [6.245, 1.615, 12.593], [7.85, 9.579, 5.464], [7.892, 6.001, 9.991], [6.425, 9.243, 6.221], [7.815, 1.216, 8.678], [9.622, 6.257, 6.139], [5.628, 2.714, 8.957], [4.943, 8.157, 10.865], [1.761, 1.598, 11.402], [1.937, 5.472, 11.964], [0.784, 2.546, 5.619], [5.471, 4.987, 5.67], [0.204, 5.222, 5.438], [9.85, 6.064, 7.758], [5.694, 7.643, 9.521], [6.937, 2.111, 9.738], [1.878, 9.62, 9.286], [6.724, 6.075, 7.731], [6.46, 6.243, 9.279], [10.132, 4.591, 9.867], [3.462, 3.766, 10.337], [8.672, 4.707, 10.546], [9.876, 7.841, 5.792], [8.093, 5.905, 5.629], [3.866, 9.368, 10.82], [2.8, 4.302, 5.558], [1.184, 4.244, 7.632], [9.009, 6.558, 12.959], [6.542, 1.171, 11.041], [1.615, 6.221, 9.384], [1.986, 1.699, 9.781], [7.453, 1.697, 13.699], [4.59, 3.933, 9.262], [5.547, 5.088, 9.927], [3.598, 0.368, 7.843], [8.024, 10.09, 8.587], [2.233, 6.547, 10.855], [5.775, 5.724, 13.321], [4.524, 2.376, 6.154], [1.084, 0.961, 5.922], [5.212, 10.276, 5.837], [9.383, 9.387, 6.034], [7.834, 9.004, 11.61], [7.892, 3.317, 10.32], [3.208, 1.611, 12.17], [1.238, 4.073, 6.02], [2.177, 0.593, 8.632], [4.113, 4.438, 7.811], [7.952, 6.572, 14.19], [6.049, 7.687, 5.823], [3.88, 6.86, 11.139], [2.629, 0.649, 5.441], [8.135, 9.443, 10.063], [6.303, 6.689, 14.52], [6.734, 9.429, 7.824], [9.28, 9.691, 7.639], [1.032, 0.646, 7.51], [5.849, 3.167, 12.481], [0.649, 2.457, 12.145], [1.613, 7.983, 11.397], [10.432, 10.447, 5.34], [4.257, 4.004, 6.253], [6.224, 8.561, 11.791], [2.716, 1.411, 14.701], [2.213, 9.391, 10.835], [8.366, 10.003, 12.718], [0.467, 5.274, 8.652], [3.536, 0.639, 13.47], [8.864, 5.027, 12.19], [1.337, 10.506, 11.633], [6.55, 6.152, 6.136], [4.748, 9.879, 23.392], [7.213, 8.46, 22.049], [2.198, 10.002, 23.505], [2.499, 9.028, 17.54], [0.981, 2.908, 19.814], [1.436, 4.269, 16.257], [2.112, 1.489, 19.17], [9.721, 10.03, 23.548], [9.049, 1.456, 23.195], [5.179, 0.731, 13.477], [-0.483, 8.385, 21.591], [4.712, 8.046, 18.471], [8.816, 4.793, 23.062], [5.22, 3.065, 15.387], [6.603, 2.69, 20.613], [0.411, 6.838, 17.0], [1.173, 10.124, 19.826], [-0.834, 4.555, 21.28], [2.309, 6.66, 23.432], [7.237, 4.608, 21.878], [5.332, 1.644, 19.536], [-0.187, 3.119, 23.341], [7.682, 6.485, 23.523], [5.969, 10.064, 21.822], [3.7, 2.929, 19.62], [3.067, 7.14, 15.677], [4.6, 5.226, 21.346], [3.246, 3.185, 15.77], [4.777, 1.403, 21.586], [3.048, 8.78, 19.471], [3.452, 8.342, 22.943], [1.142, 3.115, 21.816], [4.618, 8.497, 16.439], [1.965, 8.369, 21.529], [0.854, 10.065, 21.898], [8.659, 8.569, 18.677], [3.504, 1.156, 23.196], [8.035, 4.011, 19.925], [6.513, 10.331, 19.835], [8.874, 8.135, 23.1], [-0.378, 6.545, 23.404], [6.77, 6.846, 20.106], [2.043, 4.907, 21.588], [3.886, 4.581, 17.263], [5.03, 1.846, 24.203], [4.122, 4.849, 19.423], [5.68, 8.153, 14.743], [7.9, 3.065, 23.904], [6.178, 6.434, 22.005], [9.694, 6.852, 18.514], [7.288, 0.975, 22.474], [-0.583, 1.11, 21.454], [3.572, 5.043, 23.097], [6.634, 8.516, 18.974], [6.19, 5.832, 15.922], [5.942, 2.064, 17.724], [8.759, 0.923, 16.208], [2.728, 3.12, 23.266], [8.83, 5.094, 18.379], [0.45, 6.659, 19.896], [2.885, 1.849, 17.282], [4.801, 6.872, 23.379], [1.982, 1.251, 21.674], [0.936, 6.569, 21.834], [6.018, 4.101, 16.973], [4.499, 8.56, 21.147], [5.26, 4.398, 23.883], [3.761, 0.155, 19.429], [2.113, 10.635, 16.372], [4.172, 10.294, 15.994], [2.189, 6.002, 17.041], [6.09, 2.913, 22.964], [9.443, 0.313, 19.005], [2.859, 6.35, 18.93], [6.487, 0.823, 15.88], [9.713, 3.122, 14.531], [7.728, 3.578, 16.226], [1.645, 8.077, 14.054], [3.105, 9.603, 13.407], [10.467, 6.504, 13.61], [8.739, 7.648, 11.844], [9.633, 0.828, 14.065], [0.804, 9.874, 15.052], [6.049, 4.602, 18.924], [7.426, 3.976, 14.047], [4.157, 4.585, 12.279], [0.661, 0.98, 17.659], [9.776, 3.084, 16.919], [6.448, 9.215, 17.083], [2.91, 4.08, 14.035], [8.738, 2.454, 18.971], [0.784, 4.263, 13.5]]}, "notes_on_the_results": {"known_limit": "Where our DFT code holds a lanthanide's 4f shell in the core, it uses pslibrary's PAW files with an added f projector. That projector was set by agreement with VASP, so a repeat in VASP isn't wholly independent. "}, "run_times": ["melt and quench of 2 cells with the learned potential PET-MAD, 64 runs (164 atoms): 1,916 to 7,999 s each on 4 vCPUs (AMD EPYC, Intel Xeon).", "r²SCAN relaxation in VASP, 128 runs (164 atoms): 861 to 7,116 s each on 16 vCPUs (AMD EPYC, Intel Xeon).", "HSE06 single point in VASP, 4 runs (164 atoms): 1,146 to 2,007 s each on 16 vCPUs (AMD EPYC)."]}